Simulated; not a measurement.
{"formula": "Na3MoO4Cl", "space_group": "P4/nmm", "property": "the gap in a hybrid whose exact exchange follows the crystal's screening at every distance", "method": {"name": "a range-separated dielectric-dependent hybrid, starting from the crystal as relaxed in r²SCAN", "program": "dft", "run_in": "DD-RSH-CAM with spin–orbit coupling", "in_general": "DD-RSH-CAM (Chen et al., 2018, Phys. Rev. Materials 2, 073803) has full exact exchange at short range, and at long range a share 1/ε∞, by r²SCAN. Elements beyond Ni bring spin–orbit coupling, except beside some lanthanides. Zero-point motion is omitted. On 37 semiconductors without O or Cu, at measured cells, its mean error was 0.16 eV, and plain HSE06's 0.22. Many oxides' gaps are 0.5 to 1 eV too wide. The DFT code gives the permittivity, the screening and the levels. Our own scripts fit the range, and find the band edges, taking levels between the k-mesh's points from a like hybrid of shorter range.", "caveats": ["Where a band edge is made of d levels whose shell isn't full, DD-RSH-CAM's gap can be far too wide: by 1 to 3 eV in the monoxides from MnO to NiO (Liu et al., 2020, J. Phys.: Condens. Matter 32, 015502). In our tests it is 0.7 eV too wide in TiO₂, whose shell is empty, and in LiCoO₂, whose cobalt has no moment, it is 6.5 eV where HSE06 gives 4.2."]}, "notes": ["The DFT code calculated the crystal as relaxed in r²SCAN, with no atom moved, and made its orbitals self-consistent in the dielectric-dependent hybrid DD-RSH-CAM. Here its share of exact exchange falls from 100% at short range to 38.7% at long range, and the rest is PBE's. The share is half way down when two electrons are 0.37 Å apart.", "Where a band edge is made of d levels whose shell isn't full, DD-RSH-CAM's gap can be far too wide: by 1 to 3 eV in the monoxides from MnO to NiO (Liu et al., 2020, J. Phys.: Condens. Matter 32, 015502). In our tests it is 0.7 eV too wide in TiO₂, whose shell is empty, and in LiCoO₂, whose cobalt has no moment, it is 6.5 eV where HSE06 gives 4.2."], "values": {"band_gap_by_DD-RSH-CAM_in_eV": 8.47, "excess_of_the_least_direct_gap_over_the_band_gap_by_DD-RSH-CAM_in_eV": 0.17, "electronic_permittivity_by_r²SCAN": 2.58, "inverse_range_of_the_screening_in_Å⁻¹": 1.3}, "structure": {"origin_choice": 2, "cell": {"a": 7.456, "c": 5.304}, "sites": [["Na", "2c", 0.25, 0.25, 0.3566], ["Na", "4d", 0, 0, 0], ["Mo", "2b", 0.75, 0.25, 0.5], ["O", "8i", 0.25, 0.5602, 0.299], ["Cl", "2c", 0.25, 0.25, 0.8415]], "relaxed_in": "r²SCAN", "starting_structure": "a measured one from the Crystallography Open Database"}, "notes_on_the_results": {"notes": ["The share at long range is the inverse of the electronic permittivity, which by perturbation theory in r²SCAN is 2.58, the mean of the principal values 2.58, 2.58 and 2.59.", "The inverse range, μ = 1.30 Å⁻¹, is fitted to the screening, as calculated at 1242 wavevectors in the random-phase approximation on r²SCAN's bands.", "Band gap in DD-RSH-CAM, with spin–orbit coupling: 8.47 eV, indirect, from Z to Γ. The least direct gap is 8.64 eV, at Γ. Without the coupling the band gap is 8.51 eV."]}, "run_times": {"this_calculation": ["r²SCAN DFPT permittivity and Born charges with their ground state (18 atoms, 45 k-points, further k-points of its own for the field's response): 10 s on 16 vCPUs (Intel Xeon).", "RPA@r²SCAN dielectric matrix at one q-point with its ground state (18 atoms, 2 k-points, 1,230 empty bands, 150 eV screening cutoff): 25 s on 16 vCPUs (Intel Xeon).", "DD-RSH-CAM single point (18 atoms, 16 k-points): 42 s on 16 vCPUs (Intel Xeon).", "DD-RSH-CAM's screened stand-in single point with band energies (18 atoms, 16 k-points, bands at 1 k-point): 43 s on 16 vCPUs (Intel Xeon).", "r²SCAN+SOC single point with band energies (18 atoms, 24 k-points, with a search for the band edges over many further k-points): 11 s on 16 vCPUs (Intel Xeon).", "DD-RSH-CAM+SOC single point (18 atoms, 16 k-points): 2.5 min on 16 vCPUs (AMD EPYC).", "Together these used 74 vCPU-minutes."]}}